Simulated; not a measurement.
{"material": "amorphous SiO₂/largely crystalline HfO₂ with an oxide layer of 75% Sc and 25% Ba", "family": "dipole layers between amorphous silica and largely crystalline hafnia", "design": {"dopant": "Ba", "codopant": "Sc", "share": 75}, "added_cations_1e14_per_cm2": {"Ba": 1.81, "Sc": 5.44}, "method": "Learned potentials made this structure. NEP89 quenched the two films, and PET-MAD relaxed them, and then, with every mass set to 25 u, melted the middle of the stack at 5000 K, held it at 3200 K for 4.5 ps, cooled it to 1400 K in 9 ps and then to 100 K, and relaxed it. r²SCAN at 500 eV (PAW, Γ point, dipole correction) then relaxed it for up to 12 steps, towards 0.12 eV/Å. Atoms tagged 0 stayed where the potentials put them, and those tagged 2 moved as one body. The undoped stacks' and crystalline oxides' values were calculated beforehand in the DFT code, with the same PAW files. A threshold shift is the vacuum step of a blank, which is the same stack with a layer of HfO₂, less this stack's.", "check_against_measurements": "This method missed its check: for six elements, differences between mean shifts were 0.32 V off, where 0.25 was allowed and predicting no change gives 0.44. That supports a large change's direction, and not its size. The other quantities are unchecked. No measured shift was compared for Ba. Measured with Sc alone, in other stacks: −0.05 V for a whole film of its oxide, with fixed charge taken out (Adachi et al., ECS Transactions 11(4), 157, 2007).", "limits": "There is no silicon channel, gate metal or fixed charge, and the layer was put at the interface by hand. The potentials have no explicit long-range electrostatics. PET-MAD's energies favour large dipoles more than r²SCAN's do, so it probably exaggerates differences between layers. The slab's free faces can set its gap. The melt's height is fixed by an assumed volume for each oxide, which the added thickness mostly repeats.", "note": "This is one small glass. Its step scatters from glass to glass by 0.6 to 1.2 V, depending on the layer, so only the mean of many is a prediction. A state's shares are as the DFT code divides it among the atoms, and another division would give other shares.", "zero_of_the_shifts": "The blank only adds HfO₂ to HfO₂, which should shift nothing, yet its vacuum step lies 0.26 ± 0.05 V from that of the stack with no layer, for an unknown cause. So the zero of these shifts is unsure by about that much, and those from the blank were mostly more negative than the measured ones.", "threshold_shift_of_all_cells_V": {"mean": -0.555, "standard_error": 0.081, "cells": 128, "mean_from_the_stack_with_no_layer": -0.291}, "r2SCAN": {"vacuum_step_hafnia_less_silica_eV": -0.397, "slab_gap_eV": 4.466, "highest_filled_state_shares": {"O": 0.94, "Si": 0.0, "Hf": 0.03, "Sc": 0.02, "Ba": 0.0}, "lowest_empty_state_shares": {"O": 0.63, "Si": 0.12, "Hf": 0.05, "Sc": 0.13, "Ba": 0.08}, "threshold_shift_V": -0.954, "largest_force_left_eV_per_angstrom": 0.09, "dopants": {"Ba": {"effective_coordination_number": 3.6, "oxygen_bond_angstrom": 2.609, "share_of_its_oxygens_on_Si": 0.71, "share_of_its_oxygens_on_Hf": 0.14}, "Sc": {"effective_coordination_number": 4.6, "oxygen_bond_angstrom": 2.055, "share_of_its_oxygens_on_Si": 0.24, "share_of_its_oxygens_on_Hf": 0.62}}, "Si_O_Si_bridges": 45, "oxygens_on_one_Si": 6, "O_O_bonds": 0}, "structure_from_the_learned_potentials": {"cell_angstrom": [10.5, 10.5, 29.0], "elements": "O O O O Si O O Si O Si O Si O O O O O Si Si O O Si Si Si O Si O O O Si O O O Si Si O O O Si O Si O O Si O Si O O Si O O O O O Si O O O O O O Si O Si Si O O O Si O O Si O O Hf O O O O O Hf O Hf Hf O O O Hf Hf O Hf Hf O O Hf Hf O O O O O O O O O Hf O O Hf Hf O O O O O O O Hf O O O Hf Hf Hf O Hf Hf O O O Hf O O O Hf O O O Hf O Hf O Hf O Sc Sc Sc O Sc O O O O O Sc O O Ba O O O Sc Ba", "tags": "1110101011001110101010100111111101010000011100000000000110011100111100011122121222121121222221111111221212212122121121211121112222122112211121221111111111111111111", "positions_angstrom": [[2.76, 5.987, 11.648], [7.852, 8.197, 9.961], [10.332, 2.19, 12.582], [5.884, 2.443, 5.661], [0.227, 2.777, 11.137], [0.564, 1.267, 5.576], [6.418, 1.893, 12.318], [8.22, 1.629, 8.461], [8.792, 5.973, 9.511], [3.849, 5.384, 10.608], [4.979, 0.571, 7.426], [3.121, 4.092, 7.843], [7.084, 10.064, 11.578], [0.553, 9.298, 9.867], [1.325, 8.016, 12.083], [8.508, 2.124, 5.421], [9.459, 9.109, 11.964], [9.2, 8.319, 6.038], [1.562, 8.272, 9.136], [8.0, 7.351, 5.432], [5.568, 0.87, 10.027], [5.835, 0.018, 8.679], [7.948, 8.714, 11.499], [1.862, 1.843, 8.938], [3.276, 1.653, 5.792], [4.444, 7.817, 9.187], [8.078, 1.716, 10.104], [3.251, 4.994, 9.163], [9.544, 3.766, 10.62], [1.312, 6.587, 11.324], [7.999, 5.31, 12.093], [1.207, 6.801, 9.711], [7.012, 6.582, 7.709], [9.158, 5.286, 10.931], [3.934, 6.487, 6.33], [3.092, 8.602, 9.666], [9.583, 1.3, 7.658], [5.411, 6.386, 5.636], [4.66, 1.943, 6.61], [0.157, 7.94, 5.389], [6.974, 6.236, 6.108], [1.354, 0.012, 12.051], [3.091, 1.916, 10.01], [7.658, 6.273, 13.441], [1.915, 0.639, 7.846], [9.534, 1.0, 6.054], [1.792, 3.168, 7.975], [2.84, 7.321, 5.471], [8.152, 7.243, 8.669], [7.395, 0.229, 8.273], [2.162, 9.77, 5.585], [4.149, 7.168, 7.772], [7.429, 4.682, 5.789], [3.195, 5.057, 6.556], [1.643, 8.293, 5.968], [3.063, 1.986, 12.74], [4.856, 6.661, 10.282], [9.048, 9.944, 5.787], [7.467, 2.858, 7.703], [7.371, 7.73, 12.672], [4.281, 3.974, 11.28], [6.848, 1.11, 11.033], [4.41, 3.12, 7.7], [1.981, 0.748, 6.201], [3.071, 2.846, 11.404], [0.521, 1.77, 9.875], [5.547, 8.965, 8.998], [1.627, 3.626, 11.271], [7.337, 3.072, 6.095], [9.196, 7.953, 7.641], [1.437, 8.235, 7.565], [0.507, 9.306, 11.499], [7.644, 3.695, 16.178], [0.738, 8.738, 19.922], [2.284, 0.696, 23.183], [0.531, 7.095, 23.608], [4.03, 3.584, 19.883], [2.287, 9.943, 21.599], [3.901, 0.893, 19.347], [5.785, 9.95, 21.596], [9.283, 0.698, 23.181], [5.784, 7.423, 21.796], [9.161, 10.323, 19.524], [5.784, 0.7, 23.18], [9.47, 3.71, 18.0], [7.849, 8.307, 16.169], [5.784, 2.173, 21.79], [7.558, 2.438, 18.124], [7.535, 8.537, 22.079], [7.535, 4.655, 23.553], [5.784, 5.95, 23.184], [0.536, 3.283, 22.081], [4.035, 4.654, 23.556], [0.584, 3.535, 19.981], [7.546, 7.762, 18.054], [0.494, 2.205, 18.358], [7.444, 0.92, 19.641], [4.086, 6.111, 19.46], [0.513, 6.081, 19.754], [7.582, 3.603, 19.876], [0.534, 4.653, 23.553], [9.285, 7.418, 21.787], [0.51, 0.823, 19.807], [7.537, 7.097, 23.606], [7.439, 8.907, 19.867], [7.535, 3.287, 22.079], [2.284, 7.416, 21.793], [2.095, 6.122, 17.839], [4.033, 8.535, 22.083], [9.291, 5.036, 19.528], [7.534, 9.905, 23.554], [0.533, 9.902, 23.55], [10.432, 5.894, 11.735], [2.284, 2.166, 21.792], [1.782, 0.792, 17.573], [4.002, 8.894, 19.964], [4.032, 7.096, 23.611], [5.903, 5.112, 19.536], [9.285, 2.169, 21.792], [2.216, 3.481, 17.995], [5.845, 1.272, 17.77], [2.255, 4.897, 19.522], [4.034, 3.286, 22.081], [4.094, 7.356, 17.863], [8.957, 6.398, 14.425], [2.303, 10.098, 19.435], [2.284, 5.946, 23.185], [5.784, 4.701, 21.598], [4.034, 1.846, 23.607], [4.036, 9.904, 23.556], [4.21, 2.52, 18.056], [7.533, 1.847, 23.605], [9.282, 9.946, 21.596], [2.44, 8.726, 17.829], [5.685, 10.233, 19.389], [9.285, 4.695, 21.595], [0.534, 1.844, 23.611], [7.609, 6.2, 19.694], [0.534, 7.547, 18.234], [5.642, 8.789, 17.947], [9.284, 5.949, 23.179], [9.378, 8.85, 18.221], [0.535, 8.532, 22.078], [2.286, 4.695, 21.6], [2.454, 4.772, 16.288], [1.226, 1.026, 13.696], [9.352, 4.936, 16.215], [0.608, 4.328, 15.69], [9.433, 8.452, 15.127], [2.682, 10.441, 14.644], [9.248, 1.21, 17.901], [4.013, 6.242, 16.173], [0.517, 8.004, 16.196], [6.486, 5.524, 14.245], [5.685, 4.924, 16.099], [4.097, 3.541, 16.202], [10.489, 10.342, 14.879], [8.072, 2.992, 13.658], [9.312, 6.308, 17.747], [6.071, 6.274, 17.691], [5.827, 3.782, 18.044], [1.58, 9.83, 16.107], [4.08, 10.184, 12.55]]}, "structure_after_r2SCAN": {"cell_angstrom": [10.5, 10.5, 29.0], "elements": "O O O O Si O O Si O Si O Si O O O O O Si Si O O Si Si Si O Si O O O Si O O O Si Si O O O Si O Si O O Si O Si O O Si O O O O O Si O O O O O O Si O Si Si O O O Si O O Si O O Hf O O O O O Hf O Hf Hf O O O Hf Hf O Hf Hf O O Hf Hf O O O O O O O O O Hf O O Hf Hf O O O O O O O Hf O O O Hf Hf Hf O Hf Hf O O O Hf O O O Hf O O O Hf O Hf O Hf O Sc Sc Sc O Sc O O O O O Sc O O Ba O O O Sc Ba", "tags": "1110101011001110101010100111111101010000011100000000000110011100111100011122121222121121222221111111221212212122121121211121112222122112211121221111111111111111111", "positions_angstrom": [[2.81, 6.016, 11.641], [7.925, 8.299, 9.896], [10.342, 2.361, 12.518], [5.884, 2.443, 5.661], [0.264, 2.867, 11.06], [0.564, 1.267, 5.576], [6.402, 1.98, 12.291], [8.22, 1.629, 8.461], [8.804, 6.021, 9.521], [3.882, 5.423, 10.572], [4.979, 0.571, 7.426], [3.121, 4.092, 7.843], [7.199, 10.194, 11.543], [0.594, 9.343, 9.855], [1.364, 8.07, 12.082], [8.508, 2.124, 5.421], [9.543, 9.215, 11.966], [9.2, 8.319, 6.038], [1.59, 8.306, 9.13], [8.0, 7.351, 5.432], [5.584, 0.887, 10.02], [5.835, 0.018, 8.679], [8.042, 8.845, 11.413], [1.862, 1.843, 8.938], [3.276, 1.653, 5.792], [4.457, 7.841, 9.17], [8.087, 1.803, 10.082], [3.249, 5.019, 9.145], [9.621, 3.848, 10.479], [1.364, 6.638, 11.333], [8.1, 5.359, 12.097], [1.246, 6.842, 9.721], [7.012, 6.582, 7.709], [9.224, 5.33, 10.915], [3.934, 6.487, 6.33], [3.119, 8.642, 9.635], [9.583, 1.3, 7.658], [5.411, 6.386, 5.636], [4.66, 1.943, 6.61], [0.157, 7.94, 5.389], [6.974, 6.236, 6.108], [1.464, 0.086, 12.01], [3.131, 1.93, 9.95], [7.765, 6.467, 13.326], [1.915, 0.639, 7.846], [9.534, 1.0, 6.054], [1.792, 3.168, 7.975], [2.84, 7.321, 5.471], [8.152, 7.243, 8.669], [7.395, 0.229, 8.273], [2.162, 9.77, 5.585], [4.149, 7.168, 7.772], [7.429, 4.682, 5.789], [3.195, 5.057, 6.556], [1.643, 8.293, 5.968], [3.158, 2.095, 12.664], [4.888, 6.687, 10.247], [9.048, 9.944, 5.787], [7.467, 2.858, 7.703], [7.4, 7.842, 12.501], [4.356, 4.015, 11.2], [6.861, 1.21, 11.01], [4.41, 3.12, 7.7], [1.981, 0.748, 6.201], [3.147, 2.894, 11.302], [0.532, 1.774, 9.872], [5.579, 8.962, 8.973], [1.695, 3.663, 11.17], [7.337, 3.072, 6.095], [9.196, 7.953, 7.641], [1.437, 8.235, 7.565], [0.601, 9.387, 11.486], [7.878, 4.231, 16.032], [0.901, 9.505, 19.702], [2.515, 1.478, 22.974], [0.763, 7.876, 23.398], [4.259, 4.325, 19.686], [2.519, 10.724, 21.389], [4.12, 1.611, 19.129], [6.016, 10.732, 21.386], [9.514, 1.479, 22.972], [6.016, 8.205, 21.587], [9.417, 11.015, 19.294], [6.015, 1.482, 22.97], [9.696, 4.393, 17.831], [8.023, 8.89, 15.899], [6.015, 2.955, 21.58], [7.796, 3.135, 17.952], [7.767, 9.318, 21.87], [7.766, 5.436, 23.343], [6.015, 6.731, 22.974], [0.767, 4.064, 21.872], [4.267, 5.435, 23.346], [0.817, 4.285, 19.773], [7.762, 8.458, 17.827], [0.725, 2.916, 18.174], [7.692, 1.633, 19.439], [4.306, 6.838, 19.244], [0.724, 6.812, 19.573], [7.806, 4.352, 19.678], [0.766, 5.434, 23.343], [9.516, 8.2, 21.577], [0.736, 1.578, 19.636], [7.769, 7.878, 23.396], [7.676, 9.639, 19.626], [7.766, 4.068, 21.869], [2.516, 8.197, 21.583], [2.302, 6.791, 17.641], [4.264, 9.316, 21.873], [9.501, 5.755, 19.328], [7.766, 10.686, 23.344], [0.764, 10.684, 23.34], [10.502, 5.911, 11.733], [2.516, 2.947, 21.582], [1.952, 1.444, 17.396], [4.231, 9.637, 19.744], [4.264, 7.877, 23.402], [6.132, 5.848, 19.335], [9.517, 2.95, 21.582], [2.459, 4.157, 17.812], [6.081, 1.967, 17.558], [2.48, 5.605, 19.319], [4.265, 4.068, 21.871], [4.312, 8.054, 17.645], [9.042, 6.747, 14.294], [2.518, 10.816, 19.236], [2.515, 6.728, 22.975], [6.015, 5.483, 21.388], [4.265, 2.627, 23.398], [4.267, 10.685, 23.347], [4.438, 3.225, 17.886], [7.765, 2.629, 23.395], [9.513, 10.728, 21.386], [2.609, 9.377, 17.662], [5.923, 10.952, 19.167], [9.517, 5.477, 21.385], [0.766, 2.625, 23.401], [7.829, 6.944, 19.493], [0.726, 8.201, 18.057], [5.86, 9.499, 17.716], [9.515, 6.73, 22.969], [9.605, 9.556, 17.945], [0.767, 9.313, 21.869], [2.518, 5.476, 21.39], [2.66, 5.442, 16.096], [1.335, 1.294, 13.531], [9.568, 5.52, 16.036], [0.842, 4.95, 15.532], [9.616, 8.898, 14.88], [2.772, 10.792, 14.608], [9.489, 1.903, 17.683], [4.222, 6.923, 15.971], [0.695, 8.497, 15.983], [6.533, 5.827, 14.096], [5.848, 5.538, 15.966], [4.304, 4.184, 16.016], [10.543, 10.798, 14.735], [8.06, 3.035, 13.764], [9.503, 6.97, 17.544], [6.28, 6.975, 17.492], [6.052, 4.479, 17.863], [1.61, 10.384, 16.05], [4.316, 10.348, 12.772]]}, "run_times": ["melt and quench of 2 cells with the learned potential PET-MAD, 64 runs (163 atoms): 2,089 to 5,390 s each on 4 vCPUs (AMD EPYC, Intel Xeon).", "r²SCAN relaxation, 128 runs (163 atoms): 116 to 1,160 s each on 16 vCPUs (AMD EPYC, Intel Xeon).", "HSE06 single point, 4 runs (163 atoms): 442 to 1,558 s each on 16 vCPUs (AMD EPYC, Intel Xeon)."]}